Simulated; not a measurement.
{"formula": "CePdIn4", "space_group": "Cmcm", "property": "surface energy and work function", "of": {"face": "(0 1 0)", "terminations": ["2 In, with In at 1.19 Å beneath it as cut", "In, with Ce at 0.82 Å beneath it as cut"]}, "method": {"name": "r²SCAN on a slab", "program": "dft", "known_error": "In our r²SCAN tests on four faces of Fe and Ni, work functions were 0.25 to 1.0 eV too low, and Fe's mean surface energy matched measurement; other magnets' are untested."}, "notes": ["The slab was started in the crystal's magnetic order, and no other was tried at the face.", "Its f electrons can settle in other orbitals than the crystal's, which isn't checked directly. In our tests that moved a metal's surface energy by about 0.1 J/m², and made an oxide's far too high.", "The surface stress is rough: in our test on one face of a metal, it went from 0.8 to 1.9 N/m with the mesh and the thickness.", "The moments are sizes, for each element's outermost atoms, however deep those lie. Each is within a sphere whose radius is about 0.4 of its atom's shortest bond, so a change in that bond at the face changes the value by that alone.", "The cut breaks 17.9 Ce–In (3.19 to 3.55 Å) and 17.9 In–In (3.16 Å) bonds per nm², for the two new faces together.", "The slab's two sides differ, so its energy and stress are their means, and any pair of numbers is in the order of the terminations.", "The slab is bare and stoichiometric. A learned potential (PET-OMat) chose its cut and starting positions, from which r²SCAN relaxed it, with its middle held. A reconstruction may have been missed, and no other thickness was tried.", "The remaining notes are on the crystal's structure and ground state.", "r²SCAN leaves the 4f electron of trivalent Ce at the Fermi level, which can make an insulator a metal. A partly filled 4f shell has several states in r²SCAN, and a calculation can end in one that is up to 0.1 eV per atom above the lowest.", "r²SCAN can give a metal moments that are too large, or that the real one lacks, and can choose the wrong order."], "caution": "The crystal's structure or ground state is in some doubt; see the notes after the results.", "values": {"mean_surface_energy_J_per_m2": 0.92, "work_function_eV": [4.05, 3.96], "mean_tensile_surface_stress_averaged_over_directions_N_per_m": 0.7, "outer_atoms_move_out_from_slab_middle_A": [{"In": -0.21}, {"In": 0.08}], "moment_within_spheres_of_topmost_atoms_μB": [{"Ce": 1.08}, {"Ce": 1.12}], "their_moment_within_spheres_in_the_crystal_μB": [{"Ce": 1.05}, {"Ce": 1.05}]}, "structure": {"cell": {"a": 4.568, "b": 17.077, "c": 7.319}, "sites": [["Ce", "4c", 0, 0.3826, 0.25], ["Pd", "4c", 0, 0.724, 0.25], ["In", "4a", 0, 0, 0], ["In", "4c", 0, 0.5695, 0.25], ["In", "8f", 0, 0.184, 0.0476]], "relaxed_in": "r²SCAN", "starting_structure": "a calculated one from the Materials Project", "slab": {"atoms": 48, "thickness_A": 17.1, "surface_cell": {"a": 8.63, "b": 8.63, "gamma": 116.1}}}, "ground_state": {"method": "r²SCAN", "program": "dft", "energy_above_hull_meV_per_atom": 0, "magnetic_order": "antiferromagnetic", "kind_of_order_is_decided_in_this_method": false}, "notes_on_the_results": {"notes": ["Another cut of this face gives 0.88 J/m², as the mean of its two sides.", "The remaining notes are on the crystal's structure and ground state.", "The magnetic order is undecided, since the states that were compared may fill their orbitals differently."]}, "run_times": {"this_property": ["The learned potential PET-OMat, first guess at the structure, which DFT may not use (24 atoms): 14 s on 4 vCPUs (AMD EPYC).", "The learned potential PET-OMat, screening and relaxations of candidate slabs, 3 runs (at most 96 atoms): from 73 s (1 face) to 5.1 min (12 faces) on 16 vCPUs, summing to 8.2 min.", "r²SCAN relaxation in a fixed cell, 6 runs (spin-polarised, cell with vacuum): from 10 min to 17 min (both of those: 48 atoms, 20 k-points, 6 steps) on 16 vCPUs (AMD EPYC), summing to 84 min.", "r²SCAN single point, 7 runs (spin-polarised): from 4.2 min (24 atoms, 378 k-points) to 33 min (48 atoms, 42 k-points, cell with vacuum) on 16 vCPUs, summing to 1.8 h.", "r²SCAN single point (24 atoms, 392 k-points, spin-polarised): 14 s on one H100 GPU.", "r²SCAN single point (48 atoms, 42 k-points, spin-polarised, cell with vacuum): 6.9 min on 32 vCPUs (AMD EPYC).", "Together these used 57 vCPU-hours and 14 s of an H100.", "These runs were for 6 cuts of its faces together."]}}